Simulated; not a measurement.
{"formula": "Nb2Ir2GaSb", "space_group": "I-42d", "property": "self-trapping of a carrier as a small polaron", "of": {"carrier": "hole"}, "method": {"name": "r²SCAN supercell at one k-point, searched from several distortions in PBEsol, with the carrier's self-interaction avoided by taking its energy from an orbital of the distorted, neutral cell and its forces from a run with a twentieth of it", "program": "VASP 6.6.1, with our DFT code for the permittivities", "known_error": "In 34 cases in oxides and halides, of which only three were free holes, it agreed with measurement on whether a carrier traps itself."}, "notes": ["The values leave out spin–orbit coupling.", "The remaining notes are on the crystal's structure and ground state.", "In an intermetallic compound, boride, carbide or silicide of a transition metal, the gap in r²SCAN can be too wide as well as too narrow."], "structure": {"cell": {"a": 6.107, "c": 12.198}, "sites": [["Nb", "8c", 0, 0, 0.2445], ["Ir", "8d", 0.2458, 0.25, 0.125], ["Ga", "4a", 0, 0, 0], ["Sb", "4b", 0, 0, 0.5]], "relaxed_in": "r²SCAN", "starting_structure": "a calculated one from the Open Quantum Materials Database"}, "values": {"trapping_energy_eV": 0.0}, "ground_state": {"method": "r²SCAN", "program": "our DFT code", "energy_above_hull_meV_per_atom": 0, "magnetic_order": "none"}, "notes_on_the_results": {"notes": ["The supercell has 60 atoms, and its images lie 11.4 Å apart. In that cell, at one mean-value k-point, away from Γ, VASP relaxed three starting distortions with PBEsol, in which none bound the hole, and then the likeliest of them with r²SCAN. In r²SCAN, at that k-point, the undistorted cell's highest filled orbital is 39% on Ir, 38% on Nb and 20% on Ga, counting only what lies within spheres about the atoms.", "No self-trapped hole was found. From the likeliest starting structure it spread too far to count as localised in both functionals, even when the forces that it exerts on the atoms were artificially increased. So the trapping energy is given as 0. A large polaron, wider than the cell, isn't ruled out.", "A starting distortion around a single atom was calculated for Nb, Ir and Ga, and for no other element. A lower state may have been missed, since the starting structures covered not the site of Sb. Much of the valence-band top lies on Ir."]}, "run_times": {"this_property": ["Our DFT code, r²SCAN single point (12 atoms, 36 k-points): 15 s on 4 vCPUs (Intel Xeon).", "Our DFT code, r²SCAN DFPT permittivity and Born charges with their ground state (12 atoms, 32 k-points): 17 min on 4 vCPUs (Intel Xeon).", "Our DFT code, r²SCAN DFPT Γ-point phonons with their ground state (12 atoms, 32 k-points): 15 min on 16 vCPUs (Intel Xeon)."]}}